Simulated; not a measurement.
{"formula": "ReSbO6", "space_group": "P2_1/m", "property": "effective masses", "method": {"name": "r²SCAN without spin–orbit coupling or phonons, as the bare bands' conductivity masses, averaged over each edge's carriers at 300 K", "program": "The DFT code and BoltzTraP2 26.3.1", "known_error": "We have no test on bands as narrow as its holes', whose masses depend strongly on the functional, and whose real carriers often hop as small polarons, while in our tests the electrons' masses of 12 semiconductors were 8% off HSE06's."}, "notes": ["A carrier's mass is the harmonic mean over directions.", "The distance to the next band is the least at one k-point, among the states within 0.1 eV of the edge.", "Spin–orbit coupling on its heavy atoms can change the masses markedly.", "Coordinates of k are in the reciprocal axes of the conventional cell.", "The remaining notes are on the crystal's structure and ground state.", "The gap in r²SCAN is typically 20 to 30% too narrow, by our tests."], "structure": {"cell": {"a": 5.112, "b": 7.26, "c": 5.303, "beta": 90.03}, "sites": [["Re", "2a", 0, 0, 0], ["Sb", "2d", 0.5, 0, 0.5], ["O", "2e", 0.0964, 0.25, 0.9831], ["O", "2e", 0.3792, 0.25, 0.4782], ["O", "4f", 0.1886, 0.5512, 0.7133], ["O", "4f", 0.2917, 0.5519, 0.1924]], "relaxed_in": "r²SCAN", "starting_structure": "a calculated one from the Materials Project"}, "values": {"electron_mass_mₑ": 1.7, "electron_masses_by_direction_mₑ": {"along b": 1.1, "at 12° from a": 1.6, "at 12° from the normal to the ab plane": 4.7}, "electron_density_of_states_mass_mₑ": 1.9, "effective_density_of_conduction_states_at_300_K_per_cm3": 6.8e+19, "conduction_bottom_at": "zone-boundary point k = (0.5, 0, 0)", "distance_to_the_next_conduction_band_eV": 0.15, "hole_mass_mₑ": 4.9, "hole_masses_by_direction_mₑ": {"at 3° from the normal to the ab plane": 3.6, "along b": 4.1, "at 3° from a": 11}, "hole_density_of_states_mass_mₑ": 8.2, "effective_density_of_valence_states_at_300_K_per_cm3": 5.9e+20, "valence_top_at": "near k = (0.12, 0, −0.06)", "distance_to_the_next_valence_band_eV": 0.02}, "ground_state": {"method": "r²SCAN", "program": "dft", "energy_above_hull_meV_per_atom": 40, "magnetic_order": "none"}, "notes_on_the_results": {"notes": ["The valence band comes within 0.02 eV of its top at a point near k = (0.03, 0.18, −0.02) too."]}, "run_times": {"this_property": ["r²SCAN single point with band energies, 5 runs (16 atoms, 54 k-points): from 7 s (bands at 320 k-points) to 24 s (bands at 289 k-points) on 16 vCPUs, summing to 65 s.", "r²SCAN single point with band energies (16 atoms, 54 k-points, bands at 1 k-point): 9 s on 4 vCPUs (Intel Xeon).", "BoltzTraP2, band interpolation and Boltzmann transport (16 atoms, 9 bands, 599 irreducible k-points): 6 s on 4 vCPUs (AMD EPYC).", "Together these used 18 vCPU-minutes."]}}